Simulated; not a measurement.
{"subject": "A step of wet etching: the Si–O bond of Si(CH₃)(OH)₂–OSiH₃, attacked in water by OH⁻, with 6 further water molecules", "context": "The cluster is a free molecule that stands for one site of a low-k organosilicate, with no lattice to hold it. The etchant is met in TMAH, KOH and ammonia baths. Clusters and etchants are crossed systematically, so this needn't be a workable etch, and one step's rate isn't a film's etch rate.", "cluster_smiles": "C[Si:1](O)(O)[O:2][SiH3]", "etchant_smiles": "[OH-:3]", "numbered_atoms": "1 is the centre, 2 leaves it, and 3 or an atom like it attacks. Protons on N, O, S and halogens are free to move, so the names are of the starting forms.", "total_charge": -1, "method": {"search": "A learned potential (OrbMol-v2), with a correction for the solvent that we fitted to DFT, searched at random for the complexes, intermediates and saddles, with protons passing directly or by way of the other molecules. It kept only paths on which the named etchant breaks the named bond, though a water may bind the centre too, and which leave the cluster's other bonds whole. So an attack by another of the molecules, on another bond or on a capping group may be faster. Most of that search ran on a quicker network that we taught to copy the potential, which then refined the lowest. All structures are closed shells, so no path by way of radicals, or of the solid's own electrons and holes, was searched.", "structures_and_vibrations": "B3LYP-D4 in PySCF, in a C-PCM continuum of water with SMD's radii (but at least 2 Å for metals), then converged the lowest candidates, followed each saddle downhill to both its ends by relaxations in short steps, and gave the vibrations, by differences of its forces. Its basis is def2-SVP on H to F, and def2-TZVP on heavier atoms without the main groups' f functions, with diffuse functions on N, chalcogens and halogens. Every structure, vibration and energy here is from DFT or beyond. ", "energies": "Final energies are single points by PySCF, in the def2-TZVPD basis with density fitting, in SMD's continuum of water at 25 °C, with SMD18's radii for Br and I and at least 2 Å for each metal. Elements past Kr have def2's scalar-relativistic core potentials, and there is no other relativity, no spin–orbit coupling and no counterpoise correction. The second continuum is C-PCM, with 1.2 times the van der Waals radii (1.32 Å for H, and at least 2.4 Å for metals) and no surface tensions. The values in a vacuum are on the same structures. There most ions with two or more negative charges don't bind their last electrons, which only the basis holds in. CCSD(T) is a composite estimate of its basis limit in a vacuum, with ωB97M-V's solvation energy added: Hartree–Fock in quadruple zeta, MP2's correlation extrapolated from triple and quadruple zeta (both by PySCF), and Psi4's DLPNO-CCSD(T) less its local MP2 in triple zeta, with its normal cut-offs, but for a tight one on pairs and looser ones on triples. The bases are jun-cc-pV(n+d)Z for H, B to F and Al to Cl, cc-pwCVnZ for the d block, and aug-cc-pwCVnZ less its highest diffuse shell for the heavier p block, with core potentials from Cu on. The d block's outer cores and the heavier p block's d shells are correlated, and other cores are frozen. On 14 small reactions of ours, the local approximation was 0.014 eV (0.6% of their mean size) from canonical CCSD(T) on average, and at most 0.04 eV (3%), and bound every complex a little too weakly.", "charges_and_bond_orders": "Charges, Wiberg's bond orders (both in intrinsic atomic orbitals) and frontier levels are ωB97M-V's in SMD. Atoms are numbered by their lines in that point's own structure, and angles are in degrees.", "free_energies": "A free energy adds to each method's energy the zero-point and thermal terms of a rigid rotor and harmonic oscillator, with Grimme's free-rotor entropy for soft modes, at 1 mol/L. Each state is the lowest arrangement that was found for it, with no symmetry number or entropy of conformers, so values are for one bond. Changes of conformer and of hydrogen bonds, the moves of protons away from an intermediate's centre or within the reactants' and products' complexes, and a metal's uptake of water are all taken to be fast.", "barriers_and_rates": "The barrier is the largest rise in free energy along the path, from the separate reactants, their complex, or any intermediate that is reached before that rise's top. B3LYP-D4, with estimated thermal terms, judges which minima off the path are so reached. But where such a minimum seemed deep enough to raise the barrier, and its way in lay within about 30 kJ/mol of that top, ωB97M-V at 25 °C settles it for all methods. Every method's barrier is along the path that is lowest by ωB97M-V, which needn't be its own lowest. Rates are Eyring's, with no tunnelling or recrossing. The continuum is that of pure water at 25 °C at every temperature, which is a rough stand-in for a hot or concentrated bath, and its own entropy is counted in the energy. Bringing molecules together costs a gas's entropy here, so a barrier from the separate reactants probably grows too fast with temperature, by roughly 15 kJ/mol in 100 K, and these rates give no reliable activation energy."}, "known_errors": "These calculations missed their check against measurements, in every method. On 31 measured rates of molecules in water, ωB97M-V's barriers are 13 kJ/mol (17%) off on average, which is over a hundredfold in rate. It orders 49 of 53 clearly different pairs of molecules' rates rightly, but its differences are about as far off as the measured ones are large. Against 19 etch rates of Si, Ge and their compounds, each taken as one site's barrier, it's 27 kJ/mol (30%) off, and orders only 16 of 21 clear pairs rightly, so it doesn't predict selectivities. Its 22 activation energies are 30 kJ/mol (51%) too low on average. No molecule tested an oxidation, fluoride's attack on Si, or any bond of Si or Ge but Si–O, and nothing tested HfO₂, ZrO₂, a low-k film or any III–V compound but AlN. For Si–O bonds, ωB97M-V's barriers are 13 kJ/mol (19%) too high on average for four methylsiloxanes with H₃O⁺ and OH⁻, but 30 (30%) too low against six etch rates of silica. Water's own path also runs in such a bath, so a barrier above water's doesn't mean that this etchant slows the step. In our own tests, three new searches in place of the one, with an earlier and less thorough way of following them up, moved 102 barriers by 4 kJ/mol (6%) on average, 13 of them by over 10, and by at most 26. Converging and vibrating the structures again in a triple-zeta basis on every atom moved 21 smaller cases' barriers by 1.2 kJ/mol (1.4%) on average, and by at most 4. The forces leave out the grid's response. Adding it, on a finer grid, moved 34 structures' free energies by 0.3 kJ/mol on average (0.4% of a typical barrier), and by at most 3.", "separate_reactants": {"about": "The zero of every level is the cluster alone at 1 mol/L, and the etchant together with its waters at 1 mol/L, each in the continuum. The etchant's waters are arranged as in a further search, for forms with fewer hydrogen bonds, whose softer vibrations lower the free energy. ", "cluster": {"centre": "Si2", "centre's_charge": 1.86, "centre's_neighbours": [{"atoms": "Si2–O5", "group": "O(Si), which leaves", "length_ang": 1.635, "bond_order": 0.72, "charge": -1.02, "hydrogen_bonds_accepted": 0}, {"atoms": "Si2–C1", "group": "CH₃", "length_ang": 1.839, "bond_order": 0.8, "charge": -0.94, "angle_from_the_leaving_atom": 112}, {"atoms": "Si2–O3", "group": "OH", "length_ang": 1.648, "bond_order": 0.75, "charge": -0.91, "hydrogen_bonds_accepted": 0, "angle_from_the_leaving_atom": 110}, {"atoms": "Si2–O4", "group": "OH", "length_ang": 1.653, "bond_order": 0.74, "charge": -0.92, "hydrogen_bonds_accepted": 0, "angle_from_the_leaving_atom": 104}], "highest_filled_eV": -10.98, "lowest_empty_eV": 0.73}, "etchant_with_its_waters": {"molecules": "OH⁻ + 6 H₂O", "highest_filled_eV": -10.06}}, "mechanism": "associative: the centre takes a new group, and the bond breaks afterwards", "lowest_path_found": [{"point": "the reactants' complex", "molecules": "Si₂CH₇O₃⁻ + 7 H₂O", "free_energy_at_25_C_kJ_per_mol": {"ωB97M-V": -10.5, "PBE0-D3(BJ)": -14.5, "r²SCAN-D4": -16.6, "LC-ωPBE-D3(BJ)": -5.1, "ωB97M-V in C-PCM": -15.2}, "energy_without_thermal_terms_by_ωB97M-V_kJ_per_mol": -92.7, "centre": "Si2", "centre's_charge": 1.78, "centre's_neighbours": [{"atoms": "Si2–O5", "group": "O(Si), which leaves", "length_ang": 1.668, "bond_order": 0.68, "charge": -1.02, "hydrogen_bonds_accepted": 0}, {"atoms": "Si2–C1", "group": "CH₃", "length_ang": 1.852, "bond_order": 0.79, "charge": -0.93, "angle_from_the_leaving_atom": 108}, {"atoms": "Si2–O3", "group": "O", "length_ang": 1.603, "bond_order": 0.91, "charge": -1.03, "hydrogen_bonds_accepted": 3, "angle_from_the_leaving_atom": 110}, {"atoms": "Si2–O4", "group": "OH", "length_ang": 1.671, "bond_order": 0.7, "charge": -0.91, "hydrogen_bonds_accepted": 1, "angle_from_the_leaving_atom": 106}], "imaginary_modes_counted_as_real_per_cm": ["18i"]}, {"point": "saddle 1", "what": "Between the two ends of its descents, Si2–O13 forms.", "unstable_mode_per_cm": "170i", "that_mode_mostly_changes": ["Si2–O13"], "free_energy_at_25_C_kJ_per_mol": {"ωB97M-V": 50.6, "PBE0-D3(BJ)": 52.7, "r²SCAN-D4": 46.4, "LC-ωPBE-D3(BJ)": 60.1, "ωB97M-V in C-PCM": 42.2}, "energy_without_thermal_terms_by_ωB97M-V_kJ_per_mol": -37.0, "centre": "Si2", "centre's_charge": 1.78, "centre's_neighbours": [{"atoms": "Si2–O5", "group": "O(Si), which leaves", "length_ang": 1.695, "bond_order": 0.62, "charge": -1.03, "hydrogen_bonds_accepted": 0}, {"atoms": "Si2–C1", "group": "CH₃", "length_ang": 1.861, "bond_order": 0.79, "charge": -0.92, "angle_from_the_leaving_atom": 103}, {"atoms": "Si2–O3", "group": "OH", "length_ang": 1.677, "bond_order": 0.7, "charge": -0.88, "hydrogen_bonds_accepted": 1, "angle_from_the_leaving_atom": 95}, {"atoms": "Si2–O4", "group": "OH", "length_ang": 1.668, "bond_order": 0.72, "charge": -0.89, "hydrogen_bonds_accepted": 1, "angle_from_the_leaving_atom": 96}, {"atoms": "Si2–O13", "group": "OH", "length_ang": 2.321, "bond_order": 0.23, "charge": -0.89, "hydrogen_bonds_accepted": 2, "angle_from_the_leaving_atom": 172}]}, {"point": "intermediate 1", "what": "an adduct", "molecules": "Si₂CH₉O₄⁻ + 6 H₂O", "free_energy_at_25_C_kJ_per_mol": {"ωB97M-V": 29.9, "PBE0-D3(BJ)": 34.7, "r²SCAN-D4": 28.0, "LC-ωPBE-D3(BJ)": 38.9, "ωB97M-V in C-PCM": 24.0}, "energy_without_thermal_terms_by_ωB97M-V_kJ_per_mol": -65.8, "centre": "Si2", "centre's_charge": 1.76, "centre's_neighbours": [{"atoms": "Si2–O5", "group": "O(Si), which leaves", "length_ang": 1.853, "bond_order": 0.47, "charge": -1.02, "hydrogen_bonds_accepted": 1}, {"atoms": "Si2–C1", "group": "CH₃", "length_ang": 1.885, "bond_order": 0.76, "charge": -0.92, "angle_from_the_leaving_atom": 93}, {"atoms": "Si2–O3", "group": "OH", "length_ang": 1.789, "bond_order": 0.54, "charge": -0.9, "hydrogen_bonds_accepted": 1, "angle_from_the_leaving_atom": 171}, {"atoms": "Si2–O4", "group": "OH", "length_ang": 1.694, "bond_order": 0.69, "charge": -0.88, "hydrogen_bonds_accepted": 1, "angle_from_the_leaving_atom": 89}, {"atoms": "Si2–O8", "group": "OH", "length_ang": 1.71, "bond_order": 0.66, "charge": -0.88, "hydrogen_bonds_accepted": 1, "angle_from_the_leaving_atom": 87}]}, {"point": "saddle 2", "what": "Between the two ends of its descents, Si2–O5 breaks.", "unstable_mode_per_cm": "151i", "that_mode_mostly_changes": ["Si2–O5"], "free_energy_at_25_C_kJ_per_mol": {"ωB97M-V": 42.2, "PBE0-D3(BJ)": 46.6, "r²SCAN-D4": 40.4, "LC-ωPBE-D3(BJ)": 51.9, "ωB97M-V in C-PCM": 40.5}, "energy_without_thermal_terms_by_ωB97M-V_kJ_per_mol": -52.1, "centre": "Si2", "centre's_charge": 1.78, "centre's_neighbours": [{"atoms": "Si2–O5", "group": "O(Si), which leaves", "length_ang": 2.219, "bond_order": 0.26, "charge": -1.03, "hydrogen_bonds_accepted": 2}, {"atoms": "Si2–C1", "group": "CH₃", "length_ang": 1.865, "bond_order": 0.79, "charge": -0.92, "angle_from_the_leaving_atom": 86}, {"atoms": "Si2–O3", "group": "OH", "length_ang": 1.727, "bond_order": 0.61, "charge": -0.89, "hydrogen_bonds_accepted": 1, "angle_from_the_leaving_atom": 171}, {"atoms": "Si2–O4", "group": "OH", "length_ang": 1.676, "bond_order": 0.7, "charge": -0.87, "hydrogen_bonds_accepted": 1, "angle_from_the_leaving_atom": 81}, {"atoms": "Si2–O8", "group": "OH", "length_ang": 1.668, "bond_order": 0.72, "charge": -0.88, "hydrogen_bonds_accepted": 1, "angle_from_the_leaving_atom": 85}]}, {"point": "the products' complex", "molecules": "SiCH₆O₃ + SiH₃O⁻ + 6 H₂O", "free_energy_at_25_C_kJ_per_mol": {"ωB97M-V": -6.5, "PBE0-D3(BJ)": -16.3, "r²SCAN-D4": -19.8, "LC-ωPBE-D3(BJ)": -1.8, "ωB97M-V in C-PCM": -15.8}, "energy_without_thermal_terms_by_ωB97M-V_kJ_per_mol": -93.1, "centre": "Si2", "centre's_charge": 1.83, "centre's_neighbours": [{"atoms": "Si2–O5", "group": "O(Si), which leaves", "length_ang": 3.718, "bond_order": 0, "charge": -1.02, "hydrogen_bonds_accepted": 3}, {"atoms": "Si2–C1", "group": "CH₃", "length_ang": 1.848, "bond_order": 0.79, "charge": -0.94}, {"atoms": "Si2–O3", "group": "OH", "length_ang": 1.658, "bond_order": 0.72, "charge": -0.92, "hydrogen_bonds_accepted": 1}, {"atoms": "Si2–O4", "group": "OH", "length_ang": 1.645, "bond_order": 0.74, "charge": -0.92, "hydrogen_bonds_accepted": 1}, {"atoms": "Si2–O8", "group": "OH", "length_ang": 1.64, "bond_order": 0.78, "charge": -0.94, "hydrogen_bonds_accepted": 0}]}], "barrier": {"at_25_C_kJ_per_mol": {"ωB97M-V": 61.1, "PBE0-D3(BJ)": 67.2, "r²SCAN-D4": 62.9, "LC-ωPBE-D3(BJ)": 65.2, "ωB97M-V in C-PCM": 57.4}, "range_over_the_methods_kJ_per_mol": 9.8, "that_range_as_percent_of_ωB97M-V's_barrier": 16, "by_ωB97M-V_it_runs": "from the reactants' complex to saddle 1", "its_parts_by_ωB97M-V_kJ_per_mol": {"energy_in_a_vacuum": 57.1, "the_continuum": -1.5, "zero_point_energy": -0.4, "thermal_enthalpy": -4.0, "minus_T_times_entropy": 9.9}, "the_same_rise_by_the_structures'_B3LYP-D4_kJ_per_mol": 76.3}, "rates": [{"celsius": 25, "barrier_by_ωB97M-V_kJ_per_mol": 61.1, "log10_of_the_rate_per_second_with_1_mol_per_L_of_etchant": {"ωB97M-V": 2.1, "PBE0-D3(BJ)": 1.0, "r²SCAN-D4": 1.8, "LC-ωPBE-D3(BJ)": 1.4, "ωB97M-V in C-PCM": 2.7}, "log10_of_the_dilute_rate_constant_from_the_separate_reactants_by_ωB97M-V_L_per_mol_s": 3.9}, {"celsius": 80, "barrier_by_ωB97M-V_kJ_per_mol": 63.8, "log10_of_the_rate_per_second_with_1_mol_per_L_of_etchant": {"ωB97M-V": 3.4, "PBE0-D3(BJ)": 2.7, "r²SCAN-D4": 3.4, "LC-ωPBE-D3(BJ)": 2.0, "ωB97M-V in C-PCM": 4.2}}], "net_reaction": {"about": "That bond's reaction with the neutral reagent, between separate molecules in the continuum with no explicit water, each at 1 mol/L but for water, which is pure. Against eight measured equilibria, ωB97M-V's net reactions are 28 kJ/mol (109%) too favourable for the four in which HF replaces a borate's OH, and 6 (47%) off on average for the rest.", "smiles": "C[Si](O)(O)O[SiH3] + O >> C[Si](O)(O)O + O[SiH3]", "free_energy_at_25_C_kJ_per_mol": {"ωB97M-V": 4.8, "PBE0-D3(BJ)": 5.0, "r²SCAN-D4": 4.0, "LC-ωPBE-D3(BJ)": 6.6, "CCSD(T)": 6.9, "ωB97M-V in C-PCM": 5.6}, "energy_without_thermal_terms_by_ωB97M-V_kJ_per_mol": 19.6}, "starts_in_the_search": 10130, "series": ["Si–OSiH₃, with OH or CH₃ on the centre, in which what changes is the number of CH₃ groups on the centre", "Si(OH)₂R–OSiH₃, in which what changes is the group R on the centre", "Si(CH₃)(OH)₂–OSiH₃ with each etchant"], "structures_ang": {"the separate cluster": ["C -0.397 -0.706 -1.971", "Si 0.187 -0.639 -0.228", "O 1.637 -1.423 -0.179", "O -0.876 -1.294 0.856", "O 0.368 0.902 0.288", "Si 0.000 2.008 1.450", "H -0.552 -1.749 -2.290", "H -1.351 -0.166 -2.078", "H 0.341 -0.245 -2.646", "H 2.095 -1.509 0.671", "H -1.137 -2.221 0.750", "H 0.542 1.575 2.761", "H 0.614 3.298 1.059", "H -1.471 2.168 1.558"], "the reactants' complex": ["C 1.697 1.609 -2.293", "Si 1.058 0.253 -1.205", "O -0.535 0.226 -1.033", "O 1.840 0.437 0.260", "O 1.581 -1.203 -1.830", "Si 1.114 -2.765 -2.000", "O -2.054 -0.159 -3.164", "O -2.471 0.368 2.500", "O 0.763 2.623 1.674", "O 0.062 0.768 3.664", "O 0.895 -1.409 2.081", "O -1.680 2.161 0.418", "O -1.431 -1.497 0.696", "H 2.793 1.563 -2.394", "H 1.256 1.538 -3.299", "H 1.433 2.594 -1.875", "H -1.119 -0.860 -0.032", "H 1.612 -0.240 0.942", "H -0.309 -2.859 -2.414", "H 1.286 -3.506 -0.724", "H 1.965 -3.394 -3.039", "H -2.556 0.660 -3.278", "H -1.640 0.525 3.006", "H -1.475 0.006 -2.361", "H 1.263 1.939 1.175", "H -0.128 2.597 1.246", "H 0.341 1.487 3.050", "H 0.431 -0.042 3.251", "H 1.345 -2.252 2.235", "H 0.046 -1.624 1.616", "H -2.075 1.636 1.148", "H -1.264 1.464 -0.168", "H -2.234 -0.373 1.899", "H -1.810 -2.267 0.248"], "saddle 1": ["C 1.186 -2.714 -1.320", "Si 0.908 -0.906 -0.981", "O -0.355 -0.124 -1.760", "O 1.414 -0.301 0.488", "O 2.119 -0.167 -1.911", "Si 3.374 0.845 -1.667", "O -1.413 1.085 2.777", "O -3.192 2.277 -0.766", "O -0.460 2.631 -1.351", "O 0.577 2.279 1.207", "O -0.027 -1.353 2.623", "O -2.905 -0.058 0.738", "O -0.908 -1.653 0.255", "H 0.317 -3.160 -1.829", "H 2.072 -2.864 -1.956", "H 1.337 -3.266 -0.380", "H -1.196 -0.418 -1.373", "H 1.017 -0.684 1.301", "H 2.946 2.133 -1.062", "H 4.000 1.132 -2.983", "H 4.407 0.240 -0.784", "H -0.895 0.273 2.960", "H -2.257 2.483 -0.995", "H -2.053 0.774 2.094", "H -0.377 1.688 -1.616", "H -0.102 2.630 -0.432", "H -0.160 1.967 1.784", "H 1.000 1.438 0.925", "H 0.246 -2.167 3.070", "H -0.464 -1.628 1.735", "H -2.171 -0.734 0.528", "H -3.691 -0.574 0.970", "H -3.128 1.437 -0.260", "H -1.168 -2.541 -0.028"], "intermediate 1": ["C -2.884 0.117 1.101", "Si -1.214 0.141 0.228", "O -1.473 1.694 -0.621", "O 0.118 0.878 0.971", "O -0.700 -1.472 0.981", "Si -1.091 -2.351 2.288", "O 2.681 -0.226 -1.713", "O -1.109 -0.648 -1.285", "O 0.249 2.823 -2.292", "O 0.454 0.227 -3.343", "O 2.140 2.149 -0.349", "O 2.186 -0.475 2.404", "O 1.883 -2.079 0.182", "H -3.399 -0.844 0.943", "H -3.558 0.923 0.774", "H -2.743 0.231 2.190", "H -2.308 1.697 -1.108", "H 0.654 0.299 1.549", "H -2.406 -3.037 2.142", "H -0.059 -3.403 2.497", "H -1.157 -1.532 3.531", "H 2.610 0.618 -1.206", "H -0.952 -1.596 -1.170", "H -0.154 -0.109 -2.638", "H -0.119 3.663 -2.604", "H -0.429 2.438 -1.656", "H 0.430 1.197 -3.204", "H 1.955 -0.141 -2.376", "H 1.410 1.729 0.173", "H 1.650 2.576 -1.084", "H 2.048 -1.005 3.203", "H 2.223 -1.131 1.665", "H 2.138 -1.439 -0.527", "H 0.926 -1.912 0.353"], "saddle 2": ["C -2.505 0.077 1.572", "Si -1.006 0.383 0.504", "O -1.299 2.002 -0.019", "O 0.462 0.833 1.176", "O -0.298 -1.613 1.169", "Si -0.421 -2.302 2.633", "O 2.789 0.188 -1.692", "O -1.027 -0.299 -1.018", "O 0.333 3.270 -1.757", "O 0.433 0.788 -3.082", "O 2.373 2.421 -0.033", "O 2.195 -1.992 -0.022", "O -0.992 -3.110 -0.897", "H -2.921 -0.927 1.406", "H -3.292 0.820 1.368", "H -2.243 0.160 2.640", "H -2.197 2.148 -0.347", "H 0.946 0.064 1.511", "H -1.762 -2.909 2.879", "H 0.581 -3.398 2.791", "H -0.178 -1.327 3.738", "H 2.774 0.974 -1.098", "H -1.002 -1.277 -1.087", "H -0.136 0.371 -2.392", "H -0.029 4.139 -1.981", "H -0.309 2.862 -1.113", "H 0.420 1.736 -2.832", "H 2.003 0.337 -2.269", "H 1.708 1.900 0.476", "H 1.813 2.906 -0.676", "H 2.357 -1.214 -0.603", "H 1.309 -1.839 0.382", "H -0.185 -3.472 -1.292", "H -0.694 -2.701 -0.036"], "the products' complex": ["C 2.166 -2.922 -0.681", "Si 1.563 -1.187 -0.480", "O 1.102 -0.519 -1.925", "O 0.288 -1.142 0.559", "O -2.041 -0.334 -0.143", "Si -3.327 -0.875 0.675", "O -1.452 -0.952 -2.619", "O 2.812 -0.300 0.106", "O 0.768 2.267 -1.865", "O 0.382 -0.120 3.066", "O 0.250 2.490 2.107", "O 2.410 2.360 0.380", "O -1.387 2.192 -0.119", "H 1.375 -3.558 -1.110", "H 3.040 -2.963 -1.352", "H 2.459 -3.352 0.290", "H 0.189 -0.744 -2.260", "H -0.638 -0.822 0.263", "H -4.135 0.240 1.256", "H -2.940 -1.761 1.815", "H -4.253 -1.670 -0.187", "H -1.677 -1.881 -2.773", "H 2.681 0.678 0.247", "H 1.251 -0.303 3.453", "H -0.051 2.307 -1.318", "H 0.923 1.303 -1.977", "H 0.404 -0.549 2.173", "H -1.774 -0.749 -1.686", "H 0.278 1.590 2.508", "H -0.402 2.416 1.372", "H 1.906 2.453 -0.464", "H 1.708 2.451 1.070", "H -2.184 2.728 -0.246", "H -1.694 1.228 -0.133"]}, "run_times": ["search by a learned potential (OrbMol-v2) plus a model of solvation (34 atoms): 1,114 s on 32 vCPUs (AMD EPYC).", "convergence of saddles, with the descents to their ends, by B3LYP-D4 in C-PCM water, in PySCF, 2 runs (34 atoms): 681 to 1,341 s each on 16 vCPUs (AMD EPYC).", "relaxation of the lowest candidates by B3LYP-D4 in C-PCM water, in PySCF, 3 runs (34 atoms): 529 to 707 s each on 16 vCPUs (AMD EPYC, Intel Xeon).", "vibrations by B3LYP-D4 in C-PCM water, in PySCF, 5 runs (34 atoms): 682 to 946 s each on 32 vCPUs (AMD EPYC, Intel Xeon).", "search by a learned potential (OrbMol-v2) plus a model of solvation, 3 runs (11 to 20 atoms): 84 to 803 s each on 16 vCPUs (AMD EPYC, Intel Xeon).", "relaxation of the lowest candidates by B3LYP-D4 in C-PCM water, in PySCF, 5 runs (3 to 20 atoms): 17 to 267 s each on 4 vCPUs (AMD EPYC).", "vibrations by B3LYP-D4 in C-PCM water, in PySCF, 4 runs (3 to 14 atoms): 7 to 393 s each on 4 vCPUs (AMD EPYC).", "vibrations by B3LYP-D4 in C-PCM water, in PySCF (20 atoms): 323 s on 16 vCPUs (AMD EPYC).", "search by a learned potential (OrbMol-v2) plus a model of solvation, 2 runs (3 to 6 atoms): 10 to 18 s each on 4 vCPUs (AMD EPYC).", "def2-TZVPD single points in PySCF, in four functionals in SMD water, and in ωB97M-V also in C-PCM and a vacuum, 5 runs (34 atoms): 905 to 1,142 s each on 8 vCPUs (AMD EPYC, Intel Xeon).", "def2-TZVPD single points in PySCF, in four functionals in SMD water, and in ωB97M-V also in C-PCM and a vacuum, 5 runs (3 to 20 atoms): 18 to 290 s each on 4 vCPUs (AMD EPYC)."]}